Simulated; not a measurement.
{"formula": "Ba2Pd4SnSb3", "space_group": "P-4m2", "property": "optical response and colour of a metal", "method": {"name": "r²SCAN", "program": "dft", "known_error": "In our tests on 21 metals, its reflectance near 633 nm missed the measured one by 4 percentage points in the median, but by 19 to 28 in copper, TiN and AuAl₂, and in an earlier test by 38 in VN."}, "notes": ["The spectrum is that of independent particles, without local fields or spin–orbit coupling. The free electrons' damping isn't calculated, but taken as 0.1 eV. The transitions between bands are smeared by 0.1 eV, and their lifetimes, which would smooth peaks and dips, are left out.", "A reflectance is a flat surface's at normal incidence, and the colour is that of its mirror reflection in daylight. They and ε are means over polarisations. The film is free-standing and has that mean ε, and the sunlight is AM1.5G. The sphere is far smaller than the wavelength, and a value for a range is a mean over photon energy. The dip is the lowest clear local minimum from 390 to 750 nm, and its place is only rough.", "The lowest plasmon is taken as the first energy at which ε₁ rises through zero with an ε₂ under 2, or under 5 if that zero is sharp. The strongest peak of energy loss can lie far higher. Over 8 eV ε₁ often grazes zero, so the plasmon can be many eV wide, and another zero could have counted. Its energy hasn't been tested against measurement."], "structure": {"cell": {"a": 4.74, "c": 10.882}, "sites": [["Ba", "2g", 0, 0.5, 0.2438], ["Pd", "1a", 0, 0, 0], ["Pd", "1b", 0.5, 0.5, 0], ["Pd", "2g", 0, 0.5, 0.6259], ["Sn", "1c", 0.5, 0.5, 0.5], ["Sb", "1d", 0, 0, 0.5], ["Sb", "2g", 0, 0.5, 0.8769]], "relaxed_in": "r²SCAN", "starting_structure": "a calculated one from the Alexandria database"}, "values": {"unscreened_plasma_energy_of_free_electrons_eV": 4.21, "least_unscreened_plasma_energy_over_polarisations_eV": 2.54, "polarisation_of_plasmon_and_onset": "across c", "lowest_plasmon_eV": 11.91, "interband_onset_eV": null, "reflectance_percent": {"450 nm": 25, "550 nm": 48, "633 nm": 61, "650 nm": 62}, "permittivity_at_633_nm": {"ε1": -6.5, "ε2": 8.0}, "dip_in_reflectance": {"wavelength_nm": 480, "reflectance_percent": 21}, "interband_ε2": {"0.5 eV": 74, "0.75 eV": 29, "1 eV": 22, "1.25 eV": 20, "1.5 eV": 12, "2 eV": 7.3, "3 eV": 7.2, "5 eV": 7.1}, "plasmonic_quality_−ε1/ε2_at_633_nm": 0.8, "colour_CIELAB": {"L*": 74, "a*": 8, "b*": 29, "C*": 30}, "sunlight_absorbed_by_an_opaque_piece_percent": 42, "daylight_through_a_10_nm_film_percent": 57, "width_of_hyperbolic_range_eV": 0.0, "absorption_of_a_small_sphere_in_water_um2_per_um3": {"400 to 700 nm": 28, "700 to 1350 nm": 7.4}, "mean_interband_ε2_from_800_to_2500_nm": 27}, "ground_state": {"method": "r²SCAN", "program": "dft", "energy_above_hull_meV_per_atom": 0, "magnetic_order": "none"}, "notes_on_the_results": {"notes": ["The free electrons' plasma energy is 4.21 eV (4.8 across c and 2.5 along c). The plasmon is given for light polarised across c, where the crystal conducts best. That polarisation's ε₁ first rises through zero at 2.49 eV, but with an ε₂ of 4.6 that is too damped to count as a plasmon. With such a loss a zero counts only if its width is under a fifth of its energy, and this one's width is 0.65 eV. The lowest zero that is sharp, or has little loss, is the plasmon at 11.91 eV.", "Up to 8 eV, the mean ε₂ of the transitions between bands has a local peak of 8.3 at 3.2 eV. For light polarised across c, the ε₂ of the transitions between bands is already over 1 at 0.3 eV, the lowest energy that is looked at, so no onset is given. A clear window, in which it stays under 1 just above the plasmon, is looked for only where the plasmon lies under 5 eV.", "Between 0.5 and 5 eV, a small sphere of it in water absorbs with its most prominent peak at 2.28 eV, where its cross-section for each volume is 49 μm² per μm³ and ε is −1.9 + 3.6i for the polarisation that absorbs most. The sphere's plasmon needs ε₁ near −3.5 and a small ε₂.", "From 6.34 eV to 7.16 eV, ε₁ is negative for one polarisation and positive for another, and that is the widest of several such stretches. But to count as hyperbolic it has to be larger in size than ε₂ in both, and no such range is 0.05 eV wide. Within that stretch it comes nearest at 6.97 eV, where ε is −0.43 + 5.7i across c and 0.44 + 5.8i along c."]}, "run_times": {"this_property": ["r²SCAN single point with independent-particle optics (10 atoms, 256 k-points, 128-point k-mesh for the optics, 177 bands, k·p interpolation between the k-points): 2.6 min on 4 vCPUs (AMD EPYC)."]}}